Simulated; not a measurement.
{"formula": "LaAg5Te4", "space_group": "Immm", "property": "effective masses", "method": {"name": "r²SCAN+rVV10 without spin–orbit coupling or phonons, as the bare bands' conductivity masses, averaged over each edge's carriers at 300 K", "program": "The DFT code and BoltzTraP2 26.3.1"}, "notes": ["A carrier's mass is the harmonic mean over directions.", "The distance to the next band is the least at one k-point, among the states within 0.1 eV of the edge.", "Spin–orbit coupling on its heavy atoms can change the masses markedly.", "The remaining notes are on the crystal's structure and ground state.", "The ground state's two gaps alone don't show whether spin–orbit coupling has inverted the bands.", "r²SCAN+rVV10 puts Cu's and Ag's filled d levels too high, so such a compound's gap is typically 0.6 to 1.1 eV too narrow, and can close."], "caution": "Some of these results are doubtful; see the notes after them.", "values": {"electron_mass_mₑ": 0.057, "electron_masses_by_direction_mₑ": {"along a": 0.036, "along b": 0.063, "along c": 0.12}, "electron_density_of_states_mass_mₑ": 0.056, "effective_density_of_conduction_states_at_300_K_per_cm3": 3.3e+17, "conduction_bottom_at": "Γ", "distance_to_the_next_conduction_band_eV": 0.85, "hole_mass_mₑ": 0.21, "hole_masses_by_direction_mₑ": {"along a": 0.078, "along b": 0.76, "along c": 2.5}, "hole_density_of_states_mass_mₑ": 0.5, "effective_density_of_valence_states_at_300_K_per_cm3": 9e+18, "valence_top_at": "Γ", "distance_to_the_next_valence_band_eV": 0.13}, "structure": {"cell": {"a": 4.549, "b": 8.395, "c": 14.483}, "sites": [["Ag", "2a", 0, 0, 0], ["Ag", "8l", 0, 0.19, 0.3138], ["La", "2d", 0.5, 0, 0.5], ["Te", "4h", 0, 0.2752, 0.5], ["Te", "4j", 0.5, 0, 0.2699]], "relaxed_in": "r²SCAN+rVV10", "starting_structure": "a calculated one from the Alexandria database"}, "ground_state": {"method": "r²SCAN+rVV10", "program": "dft", "energy_above_hull_meV_per_atom": 84, "magnetic_order": "none"}, "notes_on_the_results": {"notes": ["The gap of these bands, 0.23 eV, is well under HSE06's with spin–orbit coupling, 0.50, so a light band's mass is probably too light."], "on_the_method": {"known_error": "These bands' gap is far from HSE06's, which our tests don't cover, and a light band's mass can then be off by a factor of two or more."}}, "run_times": {"this_property": ["r²SCAN+rVV10 single point with band energies, 6 runs (10 atoms, 96 k-points): from 10 s (bands at 48 k-points) to 24 s (bands at 320 k-points) on 16 vCPUs (AMD EPYC), summing to 1.7 min.", "BoltzTraP2, band interpolation and Boltzmann transport (10 atoms, 4 bands, 696 irreducible k-points): 18 s on 4 vCPUs (Intel Xeon).", "Together these used 29 vCPU-minutes."]}}